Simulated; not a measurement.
{"formula": "Ta2Mn3Ni", "space_group": "R-3m", "property": "relaxed structure and formation energy", "method": {"name": "r²SCAN", "program": "dft", "known_error": "On magnetic metals in our tests, it missed measured formation enthalpies by 0.08 eV per atom and volumes by 2% on average. Its competing phases and elements may have used any of our builds. Put on one zero, their energies agreed within 0.13 meV per atom in nine of ten, but about one magnetic run in fifty ended in another state."}, "notes": ["A learned potential took the relaxation's first steps, and DFT finished it. No distortion of lower symmetry was looked for, except any that an order of spins or orbitals brings, so the crystal may be unstable against one.", "The values with spin–orbit coupling rest on a further run, with no atom moved and the spins started along c. All the others leave it out.", "The hull is built from a list of measured and predicted phases of these elements, in the same method. Most of those were relaxed by a learned potential and then loosely by DFT, which in a few left the potential's cell as it was.", "In our tests the cohesive energies of 22 transition metals missed by 0.4 eV per atom on average, and a compound carries its elements' errors in proportion.", "The states at the Fermi level are averaged over about 0.1 eV.", "The formation energy is relative to bcc Ta, antiferromagnetic δ-Mn (lower in r²SCAN than its usual form) and ferromagnetic fcc Ni.", "Our list of phases has no other structure of this formula, so none was compared.", "r²SCAN can give a metal moments that are too large, or that the real one lacks, and can choose the wrong order."], "caution": "Some of these results are doubtful; see the notes after them.", "values": {"formation_energy_eV_per_atom": -0.122, "energy_above_hull_meV_per_atom": 63, "cohesive_energy_eV_per_atom": 5.16, "band_gap_eV": 0.0, "states_at_fermi_level_per_eV_per_atom": 0.88, "unenhanced_sommerfeld_coefficient_mJ_per_K2_per_mol_of_atoms": 2.07, "density_g_per_cm3": 11.61, "volume_Å3_per_atom": 13.95, "magnetic_order": "antiferromagnetic", "kind_of_order_is_decided_in_this_method": true, "net_moment_μB_per_formula_unit": 0.0, "formation_energy_with_spin_orbit_eV_per_atom": -0.126, "band_gap_with_spin_orbit_eV": 0.0, "states_at_fermi_level_with_spin_orbit_per_eV_per_atom": 0.89, "dimensions_of_bonding": 3, "is_polar": false, "nearest_neighbours_Å": {"Mn–Ni": 2.44, "Ta–Mn": 2.87}, "neighbours": {"Ta": "9 Mn (3 at 2.87 and 6 at 2.88 Å), 3 Ni at 2.89 Å and 4 Ta (1 at 2.96 and 3 at 3.02 Å)", "Mn": "2 Ni at 2.44 Å, 4 Mn at 2.47 Å and 6 Ta (2 at 2.87 and 4 at 2.88 Å) [icosahedron]", "Ni": "6 Mn at 2.44 Å and 6 Ta at 2.89 Å [icosahedron]"}, "lowest_mixture_of_other_formulas": [{"formula": "TaMn", "space_group": "Pm-3m", "share_of_atoms": 0.667, "formation_energy_eV_per_atom": -0.131, "structure_is_by_analogy": true}, {"formula": "MnNi", "space_group": "Pm-3m", "share_of_atoms": 0.333, "formation_energy_eV_per_atom": -0.292, "structure_is_from": "the Materials Project"}], "energy_above_that_mixture_meV_per_atom": 63}, "structure": {"cell": {"a": 4.931, "c": 11.923}, "sites": [["Ta", "6c", 0, 0, 0.3758], ["Mn", "9d", 0.5, 0, 0.5], ["Ni", "3a", 0, 0, 0]], "relaxed_in": "r²SCAN", "before_relaxation": {"source": "a calculated one from the Alexandria database", "space_group": "R-3m", "cell": {"a": 4.726, "c": 12.152}, "sites": [["Ta", "6c", 0, 0, 0.3782], ["Mn", "9d", 0.5, 0, 0.5], ["Ni", "3a", 0, 0, 0]]}}, "notes_on_the_results": {"notes": ["A non-collinear magnetic order, of which none was calculated, is likely to be lower.", "In its magnetic order, a distortion strains the crystal by up to 1.7%, which is averaged out in the structure that is given."]}, "run_times": {"relaxation_and_ground_state": ["The learned potential PET-OMat, first guess at the structure, which DFT may not use (6 atoms): 7 s on 4 vCPUs (AMD EPYC).", "r²SCAN single point (6 atoms, 5×5×5 k-mesh, spin-polarised): 19 s on 4 vCPUs (AMD EPYC).", "r²SCAN relaxation, 7 runs (spin-polarised): from 7 s (6 atoms, 8×8×8 k-mesh, 2 steps) to 63 s (12 atoms, 240 k-points, 8 steps) on 16 vCPUs (AMD EPYC), summing to 3.3 min.", "r²SCAN relaxation, 2 runs (6 atoms, 8×8×8 k-mesh): 9 s (2 steps) and 15 s (7 steps) on 4 vCPUs (AMD EPYC).", "r²SCAN single point, 6 runs: from 7 s (6 atoms, 8×8×8 k-mesh, light settings) to 21 s (12 atoms, 256 k-points, spin-polarised, light settings) on 4 vCPUs (AMD EPYC), summing to 87 s.", "r²SCAN single point, 8 runs (12 atoms, spin-polarised): from 10 s (256 k-points, light settings) to 28 s (500 k-points) on 16 vCPUs (AMD EPYC), summing to 2.1 min.", "r²SCAN single point with band energies (12 atoms, 500 k-points, bands at 388 k-points, spin-polarised): 41 s on 16 vCPUs (AMD EPYC).", "r²SCAN single point with density of states (12 atoms, 108 k-points, 864-point k-mesh for the density of states, spin-polarised): 19 s on 16 vCPUs (AMD EPYC).", "r²SCAN+SOC single point with density of states (12 atoms, 108 k-points, 864-point k-mesh for the density of states): 67 s on 16 vCPUs (AMD EPYC).", "Together these used 2.2 vCPU-hours."]}}